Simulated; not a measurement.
{"formula": "ZrFe2CP", "space_group": "Cmcm", "property": "Bader charges", "method": {"name": "r²SCAN, with Bader's analysis of the density", "program": "our DFT code", "known_error": "In our tests on over 100 crystals, our DFT code's and VASP's mean charges of an element differed by 0.01 e in the median, and by about 0.3 e at most, in perchlorates, where our DFT code's match a calculation with all the electrons."}, "notes": ["A Bader charge is not an oxidation state: in a salt it's usually smaller, and in an alloy it also counts how the atoms share the space.", "Our own script averages the atoms' charges, and gives any maximum of the density on a bond between two like atoms of a non-metal or metalloid to those atoms.", "Electrons between the atoms, as in an electride, count as an atom's unless the density has a maximum there.", "The remaining notes are on the crystal's structure and ground state.", "r²SCAN puts the magnetic metals Cr, Fe and Co too low in energy beside many of their compounds, so one that has been made can seem unstable, most of all where that element is among its competing phases.", "r²SCAN can give a metal moments that are too large, or that the real one lacks, and can choose the wrong order."], "values": {"mean_charges_e": {"Zr": 1.91, "Fe": 0.4, "C": -1.67, "P": -1.04}, "mean_basin_volumes_Å3": {"Zr": 12.4, "Fe": 10.3, "C": 11.9, "P": 15.7}}, "structure": {"cell": {"a": 3.389, "b": 10.732, "c": 6.657}, "sites": [["Zr", "4c", 0, 0.4671, 0.25], ["Fe", "8f", 0, 0.1676, 0.0522], ["C", "4a", 0, 0, 0], ["P", "4c", 0, 0.7375, 0.25]], "relaxed_in": "r²SCAN", "starting_structure": "a calculated one, made by putting other elements into a structure from the Materials Project or the Crystallography Open Database and relaxing it with the learned potential PET-OMat"}, "ground_state": {"method": "r²SCAN", "program": "our DFT code", "energy_above_hull_meV_per_atom": 53, "magnetic_order": "antiferromagnetic"}, "run_times": {"this_property": ["Our DFT code, r²SCAN single point with Bader charges (20 atoms, 384 k-points, spin-polarised): 85 s on 16 vCPUs (AMD EPYC)."]}}